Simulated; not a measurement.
{"formula": "Zr2Ni9Zn", "space_group": "P4/mmm", "property": "relaxed structure and formation energy", "method": {"name": "r²SCAN", "program": "dft", "known_error": "On magnetic metals in our tests, it missed measured formation enthalpies by 0.08 eV per atom and volumes by 2% on average. Its competing phases and elements may have used any of our builds. Put on one zero, their energies agreed within 0.13 meV per atom in nine of ten, but about one magnetic run in fifty ended in another state."}, "notes": ["A learned potential took the relaxation's first steps, and DFT finished it. No distortion of lower symmetry was looked for, except any that an order of spins or orbitals brings, so the crystal may be unstable against one.", "The hull is built from a list of measured and predicted phases of these elements, in the same method. Most of those were relaxed by a learned potential and then loosely by DFT, which in a few left the potential's cell as it was.", "In our tests the cohesive energies of 22 transition metals missed by 0.4 eV per atom on average, and a compound carries its elements' errors in proportion.", "The states at the Fermi level are averaged over about 0.1 eV.", "A label such as Ni1 counts that element's sites, in the structure's order.", "The formation energy is relative to ω-Zr (lower in r²SCAN than its usual form), ferromagnetic fcc Ni and hcp Zn.", "Our list of phases has no other structure of this formula, so none was compared.", "r²SCAN can give a metal moments that are too large, or that the real one lacks, and can choose the wrong order."], "caution": "Some of these results are doubtful; see the notes after them.", "structure": {"cell": {"a": 3.683, "c": 10.807}, "sites": [["Zr", "2g", 0, 0, 0.3248], ["Ni", "1c", 0.5, 0.5, 0], ["Ni", "2e", 0, 0.5, 0.5], ["Ni", "2h", 0.5, 0.5, 0.328], ["Ni", "4i", 0, 0.5, 0.1535], ["Zn", "1a", 0, 0, 0]], "relaxed_in": "r²SCAN", "before_relaxation": {"source": "a calculated one from the Alexandria database", "space_group": "P4/mmm", "cell": {"a": 3.724, "c": 10.955}, "sites": [["Zr", "2g", 0, 0, 0.3253], ["Ni", "1c", 0.5, 0.5, 0], ["Ni", "2e", 0, 0.5, 0.5], ["Ni", "2h", 0.5, 0.5, 0.3292], ["Ni", "4i", 0, 0.5, 0.155], ["Zn", "1a", 0, 0, 0]]}}, "values": {"formation_energy_eV_per_atom": -0.314, "energy_above_hull_meV_per_atom": 37, "cohesive_energy_eV_per_atom": 4.87, "band_gap_eV": 0.0, "states_at_fermi_level_per_eV_per_atom": 0.42, "unenhanced_sommerfeld_coefficient_mJ_per_K2_per_mol_of_atoms": 0.98, "density_g_per_cm3": 8.79, "volume_Å3_per_atom": 12.21, "magnetic_order": "ferromagnetic", "kind_of_order_is_decided_in_this_method": false, "net_moment_μB_per_formula_unit": 1.2, "dimensions_of_bonding": 3, "is_polar": false, "nearest_neighbours_Å": {"Ni–Ni": 2.48, "Ni–Zn": 2.48, "Zr–Ni": 2.6}, "neighbours": {"Zr": "12 Ni (4 at 2.60, 4 at 2.61 and 4 at 2.64 Å) [cuboctahedron]", "Ni1": "8 Ni at 2.48 Å and 4 Zn at 2.60 Å [cuboctahedron]", "Ni2": "8 Ni (4 at 2.60 and 4 at 2.62 Å) and 4 Zr at 2.64 Å [cuboctahedron]", "Ni3": "4 Zr at 2.60 Å and 8 Ni (4 at 2.62 and 4 at 2.64 Å) [cuboctahedron]", "Ni4": "8 Ni (2 at 2.48, 4 at 2.60 and 2 at 2.64 Å), 2 Zn at 2.48 Å and 2 Zr at 2.61 Å [cuboctahedron]", "Zn": "12 Ni (8 at 2.48 and 4 at 2.60 Å) [cuboctahedron]"}, "shortest_distances_of_other_pairs_Å": {"Zr–Zn": 3.51, "Zr–Zr": 3.68, "Zn–Zn": 3.68}, "lowest_mixture_of_other_formulas": [{"formula": "ZrNi5", "space_group": "F-43m", "share_of_atoms": 0.5, "formation_energy_eV_per_atom": -0.302, "structure_is_from": "the Materials Project"}, {"formula": "ZrNi4Zn", "space_group": "F-43m", "share_of_atoms": 0.5, "formation_energy_eV_per_atom": -0.399, "structure_is_from": "the Materials Project"}], "energy_above_that_mixture_meV_per_atom": 37}, "notes_on_the_results": {"notes": ["The magnetic order is undecided, since the lowest states are too close to rank with confidence."]}, "run_times": {"relaxation_and_ground_state": ["The learned potential PET-OMat, first guess at the structure, which DFT may not use (12 atoms): 10 s on 4 vCPUs (Intel Xeon).", "r²SCAN single point, 8 runs (12 atoms): from 16 s (324 k-points, light settings) to 58 s (324 k-points, spin-polarised, light settings) on 4 vCPUs (Intel Xeon), summing to 5.3 min.", "r²SCAN single point, 8 runs (spin-polarised): from 10 s (12 atoms, 324 k-points, light settings) to 27 s (24 atoms, 392 k-points) on 16 vCPUs, summing to 1.9 min.", "r²SCAN relaxation (12 atoms, 256 k-points, spin-polarised, 5 steps): 20 s on 16 vCPUs (Intel Xeon).", "r²SCAN single point, 5 runs (24 atoms, spin-polarised, light settings): from 74 s to 3.7 min (both of those: 200 k-points) on 16 vCPUs, summing to 11 min.", "r²SCAN single point with band energies (12 atoms, 784 k-points, bands at 156 k-points, spin-polarised): 18 s on 16 vCPUs (AMD EPYC).", "Together these used 3.9 vCPU-hours."]}}